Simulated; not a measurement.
{"formula": "Na2ZnS2", "space_group": "Ibam", "property": "large polarons", "method": {"name": "r²SCAN, by Fröhlich's model and Feynman's solution of it, from the band masses, the Born charges and the vibrations at Γ", "program": "dft", "known_error": "In our tests on six simple semiconductors and halides, the electrons' coupling lay within 20% of the value that follows from measurements in five (listed by Devreese, arXiv:cond-mat/0004497) and was half of it in CuCl (whose measured phonon we took from memory), and holes, edges of d or f bands and compounds of Pb, Bi or Po weren't tested."}, "notes": ["Masses are in electron masses, at the polar phonons' energy from each band edge, and α is the Fröhlich coupling. The model leaves out short-range forces, which can trap a carrier whatever its α.", "The remaining notes are on the crystal's structure and ground state.", "The gap in r²SCAN is typically 20 to 30% too narrow, by our tests."], "structure": {"cell": {"a": 6.377, "b": 11.155, "c": 5.863}, "sites": [["Na", "8j", 0.1532, 0.3578, 0], ["Zn", "4a", 0, 0, 0.25], ["S", "8j", 0.2136, 0.1116, 0]], "relaxed_in": "r²SCAN", "starting_structure": "a calculated one from the Materials Project"}, "values": {"electron_frohlich_coupling": 1.69, "electron_polaron_binding_meV": 55, "electron_polaron_mass_m_e": 0.38, "hole_frohlich_coupling": 4.02, "hole_polaron_binding_meV": 136, "hole_polaron_mass_m_e": 4.2, "mean_longitudinal_polar_phonon_meV": 32}, "ground_state": {"method": "r²SCAN", "program": "dft", "energy_above_hull_meV_per_atom": 10, "magnetic_order": "none"}, "notes_on_the_results": {"notes": ["ε∞ is 3.97 and ε₀ is 10.9, and 1/ε∞ − 1/ε₀, as a mean over directions, is 0.154. The longitudinal polar modes that screen most lie between 14 and 41 meV.", "Electrons, at Γ: the conductivity mass is 0.27, and α uses ⟨√m⟩² = 0.27. Summed over the polar modes, α is 1.69, and with a mean phonon of 32 meV the length √(ħ/2mω) is 20.9 Å. The polaron is bound by 55.4 meV, and its mass is 0.38.", "Holes, at Γ: the conductivity mass is 1.5, and α uses ⟨√m⟩² = 1.5, over 2 bands. Summed over the polar modes, α is 4.02, and with a mean phonon of 32 meV the length √(ħ/2mω) is 8.9 Å. The polaron is bound by 136 meV, and its mass is 4.2. The bands' mixing, which is left out, would make the polaron heavier. By direction and band, the masses run from about 0.34 to 3.8 or more, so one mass stands for them only roughly. The band is no ellipsoid, and by a rough estimate its warping could change the polaron's mass by a tenth to a fifth.", "Each band within 0.12 eV of an edge is calculated out to 0.4 Å⁻¹ from it, and interpolated smoothly between the calculated directions. The conductivity mass is from the carriers' mean squared speed in those bands, by Boltzmann's weights. Their kT is set to two fifths of the phonons' energy, so that a parabolic band's current would be carried at that energy.", "For the coupling and the range of masses, a band is taken as a parabola in each direction, which understates α and the polaron's mass where it flattens further out. Where it doesn't reach the phonons' energy, the parabola is fitted where it comes nearest to that, and is rough. In the coupling, a split-off band counts by its Boltzmann factor at 300 K, or is left out if it's over 0.04 eV away and flat in some direction. A polaron's mass is the conductivity mass times the factor that Feynman's whole solution gives for the ellipsoid that best fits its band."]}, "run_times": {"this_property": ["r²SCAN DFPT Γ-point phonons, permittivity and Born charges with their ground state (10 atoms, 48 k-points, further k-points of its own for the field's response): 57 s on 4 vCPUs (Intel Xeon 6975P-C).", "r²SCAN single point with band energies, 2 runs (10 atoms, 48 k-points): 5 s (bands at 7 k-points) and 8 s (bands at 56 k-points) on 4 vCPUs (AMD EPYC).", "r²SCAN single point with band energies (10 atoms, 48 k-points, bands at 169 k-points): 19 s on 4 vCPUs (Intel Xeon).", "Together these used 5.9 vCPU-minutes."]}}